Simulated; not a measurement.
{"formula": "TbN", "space_group": "Fm-3m", "property": "the elastic constants, and the bulk, shear and Young's moduli, in a hybrid", "method": {"name": "small strains in a hybrid, starting from the crystal as relaxed in r²SCANh", "program": "dft", "run_in": "r²SCANh", "as_run": ["The DFT code strained the relaxed crystal in r²SCANh. Its stresses are corrected for a coarse k-mesh by runs of r²SCAN."], "in_general": "The crystal is strained slightly along each independent direction, in the hybrid that relaxed it and its own magnetic order. Each cell's atoms are relaxed on a coarse k-mesh, and r²SCAN's change of stress on a fine one corrects for that, except in a magnetic or correlated insulator, or where a strain nearly closes r²SCAN's gap. The moduli are Hill's means at 0 K. The DFT code relaxes the crystal and each strained cell's atoms, and gives the stresses. Our own scripts combine them and fit the constants.", "caveats": ["Those differ slightly, which adds to the error of any difference between the runs, and can by itself fail a check.", "Our PAW files hold the 4f electrons of Tb in the core, as those of a trivalent ion, so its 4f moments and levels are left out unless a method treats that shell by name."]}, "notes": ["The DFT code strained the relaxed crystal in r²SCANh. Its stresses are corrected for a coarse k-mesh by runs of r²SCAN."], "values": {"bulk_modulus_in_GPa": 174, "shear_modulus_in_GPa": 132, "Young's_modulus_in_GPa": 315}, "structure": {"cell": {"a": 4.922}, "sites": [["Tb", "4a", 0, 0, 0], ["N", "4b", 0.5, 0.5, 0.5]], "relaxed_in": "r²SCANh", "starting_structure": "a measured one from the Crystallography Open Database"}, "notes_on_the_results": {"notes": ["Elastic constants in GPa (atoms relaxed under strains of about 1%): C₁₁ = 355, C₁₂ = 83.7, C₄₄ = 129.", "A polycrystal, by Hill's mean: bulk modulus 174 GPa, shear modulus 132 GPa, Young's modulus 315 GPa, Poisson's ratio 0.20.", "Held at r²SCANh's lattice and not its own, and with its atoms relaxed, r²SCAN gives a bulk modulus of 173 GPa and a shear modulus of 130 GPa."]}, "run_times": {"this_calculation": ["r²SCAN relaxation in a fixed cell for the elastic constants (2 atoms, 23×23×23 k-mesh, 1 step): 16 s on 4 vCPUs (Intel Xeon).", "r²SCAN relaxation in a fixed cell for the elastic constants, 2 runs (2 atoms, 23×23×23 k-mesh, 1 step): 6 to 10 s each on 16 vCPUs (AMD EPYC).", "r²SCANh relaxation in a fixed cell for the elastic constants, 2 runs (2 atoms, 7×7×7 k-mesh, 1 step): 21 to 23 s each on 16 vCPUs.", "r²SCAN single point for the elastic constants, 2 runs (2 atoms, 7×7×7 k-mesh): 4 s each on 4 vCPUs (Intel Xeon).", "r²SCAN single point for the elastic constants, 2 runs (2 atoms, 23×23×23 k-mesh): 20 to 22 s each on 4 vCPUs (Intel Xeon).", "Together these used 20 vCPU-minutes."]}}